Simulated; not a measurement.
{"formula": "MnRhTe4", "space_group": "P2/m", "property": "plasma frequency and Fermi velocity", "method": {"name": "r²SCAN+rVV10", "program": "The DFT code and BoltzTraP2 26.3.1", "known_error": "In our tests on 28 metals, its plasma frequencies missed the measured ones by 13% in the median and were mostly too high, most of all in the magnets Fe and FeSn, at 1.7 and 2.6 times the measured."}, "notes": ["BoltzTraP2 interpolated the bands from 1404 irreducible k-points. The sums over the Fermi surface are at 300 K, without spin–orbit coupling. The plasma frequency is Drude's, unscreened. All electrons are taken to have one mean free path λ, which isn't calculated. Correlations that make electrons heavier are left out.", "These are the figures of the magnetic order that is given, and can change much with that order.", "The remaining notes are on the crystal's structure and ground state.", "r²SCAN+rVV10 can give a metal moments that are too large, or that the real one lacks, and can choose the wrong order."], "structure": {"cell": {"a": 5.564, "b": 3.953, "c": 6.868, "beta": 90.03}, "sites": [["Mn", "1a", 0, 0, 0], ["Rh", "1f", 0, 0.5, 0.5], ["Te", "2m", 0.2507, 0, 0.3402], ["Te", "2n", 0.2531, 0.5, 0.8263]], "relaxed_in": "r²SCAN+rVV10", "starting_structure": "a calculated one from the Alexandria database"}, "values": {"plasma_frequency_eV": 2.9, "rms_fermi_velocity_1e5_m_per_s": 4.91, "resistivity_times_mean_free_path_1e-16_ohm_m2": 30.4, "lowest_plasma_frequency_eV": 2.16, "highest_plasma_frequency_eV": 3.4, "resistivity_times_mean_free_path_along_best_axis_1e-16_ohm_m2": 22.3, "resistivity_times_mean_free_path_along_worst_axis_1e-16_ohm_m2": 53.4}, "ground_state": {"method": "r²SCAN+rVV10", "program": "dft", "energy_above_hull_meV_per_atom": 32, "magnetic_order": "antiferromagnetic"}, "notes_on_the_results": {"notes": ["The plasma frequency is 3.40 eV along b, 2.99 at 4° from the normal to the ab plane and 2.16 at 4° from a, with a root mean square of 2.90. On their own k-mesh, these sums have 0.34 states per eV and atom at the Fermi level.", "The resistivity times λ is 22.3 × 10⁻¹⁶ Ω m² along b, 28.5 along c and 53.4 along a, with a harmonic mean of 30.4."]}, "run_times": {"this_property": ["r²SCAN+rVV10 single point with band energies, 9 runs (12 atoms, 320 k-points, spin-polarised): from 38 s (bands at 72 k-points) to 81 s (bands at 468 k-points) on 16 vCPUs (AMD EPYC), summing to 8.9 min.", "BoltzTraP2, band interpolation and Boltzmann transport, 4 runs (12 atoms): from 4 s (14 bands, 72 irreducible k-points) to 13 s (16 bands, 1,404 irreducible k-points) on 4 vCPUs (AMD EPYC), summing to 27 s.", "Together these used 2.4 vCPU-hours."]}}